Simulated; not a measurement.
{"formula": "Cu2SnTe3", "space_group": "Imm2", "property": "lattice thermal conductivity", "of": {"temperature_K": 300}, "method": {"name": "the phonons' Boltzmann equation with three-phonon, four-phonon and isotope scattering but none by electrons, and wave-like tunnelling between branches, on forces from r²SCAN+rVV10", "program": "The DFT code, phono3py 4.13 and FourPhonon 1.3, with our own scripts for the force constants", "known_error": "In our test of r²SCAN near 300 K on 44 crystals that are bonded in three dimensions, it lay typically 13% above single crystals' measured values and 50% above polycrystals', and one in ten was off by a factor of 2. None of those was a metal or a magnet, or held hydrogen."}, "notes": ["The crystal is taken as perfectly ordered, and any mixing of its elements on one kind of site, as in a solid solution, would usually lower the conductivity, and greatly if their masses differ widely.", "The conductivity is a mean over directions, for the perfect lattice as it is at 0 K, whether or not that survives to this temperature.", "The force constants were fitted to the forces in 244 randomly displaced supercells, without the long-range forces of Born charges, which need a gap.", "The strongest bonds set the cubic forces' share, which says little of a loosely held atom.", "The carriers' medians are weighted by the heat that each mode carries, and that of the free path needn't be the product of the other two. These medians follow whichever modes still carry the heat, so more scattering can raise them.", "Branches are counted from the lowest at each wavevector.", "The phonons' mesh has 2,210 wavevectors, and a listed mode's share of the heat is that of all its equivalent wavevectors together. The modes nearest Γ also stand for the longer waves that the mesh misses, so their shares, and those of the lowest frequencies, depend on the mesh. The four-phonon rates are sampled at random, so the lifetime and share of a mode that is scattered mostly that way can be far off.", "Tunnelling between branches is in the conductivity, and is left out of the shares of the heat and of the medians. Tunnelling isn't calculated again for any figure in grains, with one isotope or without four-phonon scattering.", "The grains' walls are taken to scatter every phonon.", "The heat capacity and the diffusivity too are the vibrations' alone.", "The supercells' electrons are smeared by 0.2 eV, which weakens any anomaly that comes from the Fermi surface.", "Wavevectors q are in the reciprocal axes of the conventional cell.", "The values leave out spin–orbit coupling.", "The remaining notes are on the crystal's structure and ground state.", "r²SCAN+rVV10 puts Cu's and Ag's filled d levels too high, so such a compound's gap is typically 0.6 to 1.1 eV too narrow, and can close."], "structure": {"cell": {"a": 4.338, "b": 12.914, "c": 6.046}, "sites": [["Cu", "4d", 0, 0.3299, 0], ["Sn", "2a", 0, 0, 0.0269], ["Te", "2b", 0, 0.5, 0.2203], ["Te", "4d", 0, 0.1801, 0.2777]], "relaxed_in": "r²SCAN+rVV10", "starting_structure": "a calculated one from the Materials Project"}, "values": {"conductivity_W_per_m_K": 8.3, "conductivity_by_axis_W_per_m_K": {"a": 9.0, "b": 8.1, "c": 7.9}, "isotopically_pure_conductivity_W_per_m_K": 8.5, "conductivity_in_100_nm_grains_W_per_m_K": 4.0, "lattice_thermal_diffusivity_mm2_per_s": 5.9, "isochoric_heat_capacity_MJ_per_m3_K": 1.42, "heat_carriers": {"median_free_path_nm": 120, "median_speed_km_per_s": 1.9, "median_lifetime_ps": 57, "percent_of_heat_capacity_that_carries_half_the_heat": 1.1}, "frequency_below_which_heat_is_carried_cm-1": {"50%": 32, "90%": 70}, "percent_of_heat_by_frequency_cm-1": {"0 to 10": 7, "10 to 20": 17, "20 to 30": 20, "30 to 40": 19, "40 to 50": 13, "50 to 60": 9, "60 to 70": 5, "70 to 80": 3, "80 to 90": 3, "over 90": 4}, "percent_of_heat_by_branch": {"1": 26, "2": 25, "3": 25, "4": 4, "5": 5, "6": 4, "7 to 18": 10}, "modes_that_carry_the_most_heat": [{"branch": 3, "at": "q = (1/17, 1/5, 1/13)", "equivalent_wavevectors": 8, "frequency_cm-1": 30, "speed_km_per_s": 3.5, "lifetime_ps": 130, "percent_of_heat": 2.5}, {"branch": 3, "at": "q = (0, 1/5, 1/13)", "equivalent_wavevectors": 4, "frequency_cm-1": 26, "speed_km_per_s": 3.8, "lifetime_ps": 170, "percent_of_heat": 2.3}, {"branch": 3, "at": "q = (1/17, 0, 1/13)", "equivalent_wavevectors": 4, "frequency_cm-1": 24, "speed_km_per_s": 3.8, "lifetime_ps": 190, "percent_of_heat": 2.3}, {"branch": 3, "at": "q = (1/17, 1/5, 0)", "equivalent_wavevectors": 4, "frequency_cm-1": 24, "speed_km_per_s": 3.5, "lifetime_ps": 190, "percent_of_heat": 2.0}, {"branch": 3, "at": "q = (0, 1/5, 0)", "equivalent_wavevectors": 2, "frequency_cm-1": 20, "speed_km_per_s": 3.7, "lifetime_ps": 200, "percent_of_heat": 1.6}, {"branch": 3, "at": "q = (0, 0, 1/13)", "equivalent_wavevectors": 2, "frequency_cm-1": 15, "speed_km_per_s": 3.4, "lifetime_ps": 300, "percent_of_heat": 1.5}, {"branch": 3, "at": "q = (1/17, 0, 0)", "equivalent_wavevectors": 2, "frequency_cm-1": 17, "speed_km_per_s": 3.6, "lifetime_ps": 240, "percent_of_heat": 1.5}, {"branch": 1, "at": "q = (1/17, 0, 0)", "equivalent_wavevectors": 2, "frequency_cm-1": 6, "speed_km_per_s": 1.4, "lifetime_ps": 1500, "percent_of_heat": 1.5}], "heat_capacity_weighted_anharmonic_linewidth_percent_of_frequency": 1.4, "cubic_forces_at_classical_thermal_displacements_percent_of_harmonic": 22, "four_phonon_percent_of_heat_carrying_phonons_scattering": 18, "tunnelling_percent_of_conductivity": 1}, "measured": ["Measured on Cu2SnTe3 (phase not stated): thermal conductivity 14.4 W/(m K) (sample with excess Te).", "Measured on Cu2SnTe3 (phase not stated): thermal conductivity 0.144 W/(cm K) (300 K, with excess Sn).", "Measured on Cu2SnTe3 (phase not stated): thermal conductivity 14.4 W/(m K) (polycrystal, 298 K).", "Measured on Cu2SnTe3 (phase not stated): thermal conductivity 14.4 W/(m K) (300 K, with excess Sn)."], "ground_state": {"method": "r²SCAN+rVV10", "program": "dft", "energy_above_hull_meV_per_atom": 18, "magnetic_order": "none"}, "notes_on_the_results": {"notes": ["In r²SCAN+rVV10 the crystal has no gap, or one of under 0.1 eV. Heat that electrons carry, which is most of a good metal's, is left out, and so is their scattering of phonons. In our test, InAs, InSb and black phosphorus, whose calculated gaps are under 0.1 eV, came within 13% of their measured conductivities. Cu, TiC and θ-TaN came within 15% of the lattice's part in published calculations that have that scattering, but W was 4 times as high. Al was about 2 to 3.5 times as high as published even without it. TiN, HfN, TaC and NbC, which were checked for their high values, were 4 to 9 times as high as published lattice parts.", "The conductivity would be 24% higher without four-phonon scattering, and 2% lower in the relaxation-time approximation.", "Our own correction for the longest sound waves, which phono3py's mesh samples poorly, gives 10% of the conductivity.", "A separate calculation of its harmonic spectrum, by frozen waves, found no imaginary mode at its own wavevectors."]}, "run_times": {"this_property": ["Drawing of randomly displaced supercells: 2 s on 4 vCPUs (AMD EPYC).", "r²SCAN+rVV10 single point, 248 runs: from 8 s (18 atoms, 32 k-points) to 55 s (30 atoms, 36 k-points) on 16 vCPUs, summing to 87 min.", "phono3py and FourPhonon, phonon Boltzmann transport with three-phonon scattering and randomly sampled four-phonon processes, after a fit of force constants to given forces (6 atoms, 2,210 three-phonon q-points): 6.2 min on 16 vCPUs (AMD EPYC).", "Together these used 25 vCPU-hours."]}}